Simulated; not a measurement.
{"formula": "Cs3La2PaS6", "space_group": "C2/m", "property": "magnetic ground state among collinear orders", "method": {"name": "r²SCAN+rVV10", "program": "dft", "known_error": "On compounds of Ce, Yb and the actinides in our tests, it told rightly whether a magnet has a net moment or is an antiferromagnet in 29 of 41, and gave moments to 30 of 43 that have no magnetic order. Its competing phases and elements may have used any of our builds. Put on one zero, their energies agreed within 0.13 meV per atom in nine of ten, but about one magnetic run in fifty ended in another state."}, "notes": ["The moments are spins alone, and a site's is that within a sphere whose radius is about 0.4 of its atom's shortest bond.", "The values with spin–orbit coupling rest on a further run, with no atom moved and the spins started along c. All the others leave it out.", "Few compounds of Pa have been made, so a missing competing phase is likelier than usual.", "A partly filled 5f shell has several states in r²SCAN, and a calculation can end in one that is up to 0.1 eV per atom above the lowest, with another gap and another ranking of the magnetic orders.", "The moments on protactinium are the spins alone, without the orbital moment, which opposes the spin and is usually as large or larger. The real moments on protactinium, and their order, may be quite different, or they may vanish.", "r²SCAN+rVV10 can give a metal moments that are too large, or that the real one lacks, and can choose the wrong order."], "caution": "Some of these results are doubtful; see the notes after them.", "values": {"magnetic_order": "antiferromagnetic", "kind_of_order_is_decided_in_this_method": true, "net_moment_μB_per_formula_unit": 0.0, "site_moments_μB": {"La": [0.04, -0.04], "Pa": [1.0, -1.0]}, "with_spin_orbit": {"sizes_of_spin_moments_μB": {"Pa": 0.9}}, "without_it_on_the_same_k_points": {"sizes_of_spin_moments_μB": {"Pa": 1.01}}, "list_of_orders": [{"order": "the ground state's order (spins opposed in none of the Pa–Pa pairs at 7.33 Å and all at 8.40 Å)", "energy_meV_per_magnetic_atom": -5.0}, {"order": "spins opposed in 2/3 of the Pa–Pa pairs at 7.33 Å and all at 8.40 Å", "energy_meV_per_magnetic_atom": -3.0}, {"order": "spins opposed in 2/3 of the Pa–Pa pairs at 7.33 Å and none at 8.40 Å", "energy_meV_per_magnetic_atom": -1.9}, {"order": "parallel spins", "energy_meV_per_magnetic_atom": 0}]}, "structure": {"cell": {"a": 7.329, "b": 12.687, "c": 8.398, "beta": 106.89}, "sites": [["Cs", "2a", 0, 0, 0], ["Cs", "4g", 0, 0.33, 0], ["La", "4h", 0, 0.1666, 0.5], ["Pa", "2d", 0, 0.5, 0.5], ["S", "4i", 0.2446, 0, 0.6897], ["S", "8j", 0.2225, 0.3406, 0.6884]], "relaxed_in": "r²SCAN+rVV10", "starting_structure": "a calculated one from the Alexandria database"}, "ground_state": {"method": "r²SCAN+rVV10", "program": "dft", "energy_above_hull_meV_per_atom": 22}, "notes_on_the_results": {"notes": ["By their coarse meshes of k-points, the list's energies can be several meV off.", "Spins are parallel out to 7.33 Å, and opposed in all of the Pa–Pa pairs at 8.40 Å and in all at 9.41 Å. The spins form alternating (001) layers, 8.0 Å apart. With its spins parallel, the net moment is 1.36 μB per formula unit, which counts the spin outside the spheres too.", "This is the lowest state found from seven collinear starts. The list's distances and energies, per Pa, are from rougher runs with fewer k-points, on the structure relaxed from parallel spins. With the full k-points, and relaxed only where that promised a gain, this state lies 4.2 meV per Pa below parallel spins. Relaxing this order promised next to no gain, so its structure is the one to which the parallel start relaxed. The list leaves out the state without moments, which lies at +339.", "The ground state's Fermi level lies about 0.4 eV above a gap of about 0.3 eV, with 2 electrons between them for every 24 atoms. r²SCAN puts the filled 5f levels of protactinium too high and the empty ones too low, which can close a gap."]}}